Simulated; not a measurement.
{"formula": "HoAgSe2", "space_group": "P2_12_12_1", "property": "orbital make-up of the electronic states", "method": {"name": "r²SCAN, with Löwdin's projections of the states", "program": "our DFT code", "known_error": "In our tests on 61 crystals, our DFT code and VASP agreed within 0.05 eV on a centre and 1 point on a share nine times in ten, but another choice of orbitals often changes a share by 10 to 60% of itself, and typically moves a centre by 0.1 eV, or by 0.3 for an early metal's d and 0.7 for a metal's p."}, "notes": ["Our DFT code projects the states on free atoms' orbitals, made orthogonal by Löwdin's method, and our own script averages over energy, so counts and shares are approximate.", "A shell's centre is the mean energy of the middle 80% of its filled states, over all its element's atoms, and its marks are the means around their 10% and 90% points. Its count includes its share of the bonds, so a formally empty shell has one too.", "Energies are from the valence-band top, and states are counted down to −12 eV, or −17 for Ho 5d and Se 4p. A shell may have gaps between its marks, so its centre is a mean and needn't be a level. Weight in a distant band can pull a mark far out, and the centre too.", "The shares of the highest filled and the lowest empty state are means over any states that are degenerate with them. Those within 0.3 eV can differ, since a flatter band nearby can outweigh that state.", "The rest of the states lies in shells that aren't named, such as most elements' outer s, or in no orbital, as between the atoms. Most metals' empty p shells aren't projected on, so their neighbours' counts and shares take in part of that weight.", "The d shell of Ho is wide enough to take in part of the neighbours' states, so its weight in the filled states can be too high.", "These states are calculated without spin–orbit coupling, which would split Se 4p.", "The remaining notes are on the crystal's structure and ground state.", "A real form can lie above another if it is made at high pressure or temperature. DFT can also misrank two forms, as r²SCAN puts rutile above anatase, and hcp Co above bcc.", "Ho is calculated as trivalent, with its 4f electrons held in the core, so their moment and levels are left out. Its PAW file is pslibrary's, regenerated with an added f projector that was set by agreement with VASP.", "r²SCAN puts Cu's and Ag's filled d levels too high, so such a compound's gap is typically 0.6 to 1.1 eV too narrow, and can close."], "values": {"filled_shells": {"Ag 4d": {"electrons_per_atom": 9.8, "centre_eV": -3.59, "lower_mark_eV": -4.5, "upper_mark_eV": -1.9}, "Ho 5d": {"electrons_per_atom": 1.8, "centre_eV": null, "lower_mark_eV": null, "upper_mark_eV": -1.3}, "Se 4p": {"electrons_per_atom": 4.8, "centre_eV": -2.71, "lower_mark_eV": -4.6, "upper_mark_eV": -0.9}}, "shares_within_0.3_eV_of_the_valence_band_top_percent": {"Se 4p": 74, "Ag 4d": 20, "Ho 5d": 3, "the rest": 3}, "shares_within_0.3_eV_of_the_conduction_band_bottom_percent": {"Ho 5d": 70, "Se 4p": 8, "Ag 4d": 1, "the rest": 21}, "shares_of_the_highest_filled_state_percent": {"Se 4p": 77, "Ag 4d": 20, "Ho 5d": 1, "the rest": 2}, "shares_of_the_lowest_empty_state_percent": {"Ho 5d": 77, "Se 4p": 6, "Ag 4d": 1, "the rest": 16}}, "structure": {"cell": {"a": 4.21, "b": 6.806, "c": 13.708}, "sites": [["Ag", "4a", 0.0084, 0.2068, 0.1254], ["Ho", "4a", 0.2267, 0.7071, 0.1279], ["Se", "4a", 0.2272, 0.5879, 0.774], ["Se", "4a", 0.2324, 0.9886, 0.9735]], "relaxed_in": "r²SCAN", "starting_structure": "a calculated one from the Materials Project"}, "ground_state": {"method": "r²SCAN", "program": "our DFT code", "energy_above_hull_meV_per_atom": 8, "magnetic_order_without_4f_moments": "none"}, "notes_on_the_results": {"notes": ["Part of Ho 5d lies far down, among the s bands, which pull its lower mark down to −11.7 eV, and can pull its centre too, which comes out at −3.69 eV, so neither is given as a value.", "The remaining notes are on the crystal's structure and ground state.", "The crystal lies 8 meV per atom above another structure of this formula, one built by analogy with a form of HoAgTe₂, in space group P-42_1m."]}, "run_times": {"this_property": ["Our DFT code, r²SCAN single point with density of states (16 atoms, 72 k-points, 416-point k-mesh for the density of states): 86 s on 16 vCPUs (AMD EPYC)."]}}